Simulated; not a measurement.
{"formula": "Lu3Ga5O12", "space_group": "Ia-3d", "property": "point defect", "of": {"defect": "interstitial H"}, "method": {"name": "DD-RSH-CAM supercell at one k-point, with the atoms held where r²SCAN left them after a search in PBEsol, and corrected for its size", "program": "VASP 6.6.1, with our DFT code for the band gap and the permittivities, and pydefect 0.10.1 for the correction", "known_error": "Hydrogen's levels were 0.13 eV from measured ones on average in eight semiconductors, though in wide gaps it came out deep where a shallow state is also seen."}, "notes": ["Charges from +1 to −1 were calculated, in a supercell of 80 atoms whose images lie 10.5 Å apart. There, at one mean-value k-point, away from Γ, VASP relaxed ten defect structures with PBEsol, and then, with r²SCAN, the best at each charge that the defect held. A relaxation stops, often at its first step in the second functional, once it is predicted to gain under 4 meV more in the first or 8 meV in the second, and that gain is counted. One that runs out of steps may have up to 50 meV left. The size correction (after Kumagai and Oba) uses a static permittivity of 13.2.", "Only its likeliest places were calculated, so a lower one may have been missed. Only the nearest neighbours are listed, so longer bonds may be left out.", "In our tests on nine oxides of Zn, Cd or main-group metals, DD-RSH-CAM's gap was always wider than the measured one, by 0.7 eV on average. So this gap may be too wide, and levels may lie nearer one edge or both than is given.", "The remaining notes are on the crystal's structure and ground state.", "The gap in r²SCAN is typically 20 to 30% too narrow, by our tests."], "values": {"host_band_gap_eV": 6.65, "stable_charges": [1, -1], "transition_levels": [{"charges": "+1/-1", "above_valence_band_eV": 5.53, "below_conduction_band_eV": 1.12}]}, "structure": {"cell": {"a": 12.172}, "sites": [["Lu", "24c", 0.125, 0, 0.25], ["Ga", "16a", 0, 0, 0], ["Ga", "24d", 0.375, 0, 0.25], ["O", "96h", 0.0266, 0.0569, 0.6505]], "relaxed_in": "r²SCAN", "starting_structure": "a calculated one from the Materials Project"}, "ground_state": {"method": "r²SCAN", "program": "our DFT code", "energy_above_hull_meV_per_atom": 0, "magnetic_order": "none"}, "notes_on_the_results": {"notes": ["VASP then ran DD-RSH-CAM on three of the defect's structures and on the perfect cell, with the atoms held. Those are the states that were stable in r²SCAN or might become so, and the hybrid hasn't tested any other charge. The valence-band top is the perfect cell's highest level, moved by r²SCAN's step from its k-point to the true top, and the gap of 6.7 eV is DD-RSH-CAM's by our DFT code. DD-RSH-CAM's share of exact exchange falls from 100% at short range to 26% at long range, which is the inverse of the crystal's electronic permittivity, and is half way between at 0.3 Å.", "As the Fermi level rises through the gap, the defect's charge goes from +1 to −1. (+1/−1) lies 5.53 eV above the valence-band top and 1.12 eV below the conduction-band bottom. It takes more than one electron at once (negative U), and there the charge 0 lies 1.10 eV higher by a hydrogen-like estimate.", "Counting from the valence-band top, the study from r²SCAN's energies, in HSE06's gap of 5.2 eV, has (+1/−1) at 4.30 eV. That puts (+1/−1) 0.90 eV below HSE06's conduction-band bottom.", "At a charge of +1, it has 1 O at 1.06 Å. At a charge of −1, it has 2 Ga at 1.71 Å and 1 Lu at 2.43 Å."]}, "run_times": {"this_property": ["Our DFT code, r²SCAN DFPT permittivity and Born charges with their ground state (80 atoms, 3×3×3 k-mesh, further k-points of its own for the field's response): 3.5 min on 16 vCPUs (Intel Xeon).", "Our DFT code, RPA@r²SCAN dielectric matrix at one q-point with its ground state (80 atoms, 1 k-point, 3,761 empty bands, 100 eV screening cutoff): 7.8 min on 16 vCPUs (AMD EPYC).", "Our DFT code, DD-RSH-CAM single point (80 atoms, 2×2×2 k-mesh): 3.5 min on 32 vCPUs (AMD EPYC).", "Our DFT code, r²SCAN single point (80 atoms, 3×3×3 k-mesh): 17 s on 16 vCPUs (AMD EPYC).", "Our DFT code, HSE06 single point (80 atoms, 2×2×2 k-mesh): 3.9 min on 32 vCPUs (AMD EPYC).", "Our DFT code, r²SCAN single point with band energies (80 atoms, 3×3×3 k-mesh, bands at 4 k-points): 20 s on 16 vCPUs (AMD EPYC).", "Our DFT code, r²SCAN DFPT Γ-point phonons, permittivity and Born charges with their ground state (80 atoms, 3×3×3 k-mesh, further k-points of its own for the field's response): 8.7 min on 16 vCPUs (AMD EPYC).", "pydefect, finite-size charge corrections, 12 runs: 2 to 3 s each on 4 vCPUs, summing to 27 s.", "Its runs, timed or not, include those on the perfect crystal, and the semilocal search for the defect's structures."]}}